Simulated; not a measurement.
{"formula": "Ba3V2O8", "space_group": "R-3m", "property": "the electronic and static permittivities, Born charges and optical vibrations at Γ", "method": {"name": "the dielectric response, starting from the crystal as relaxed in PBE+U (U = 2.4 eV on V)", "program": "our DFT code", "run_in": "PBE+U", "as_run": ["Our DFT code calculated the response to a field and the vibrations at Γ by perturbation theory in PBE+U, for the relaxed crystal."], "by_quantity": ["birefringence: PBE+U, of the electrons alone, at long wavelengths; in size", "refractive index: PBE+U, of the electrons alone, at long wavelengths"], "in_general": "Perturbation theory gives the electronic permittivity and, except in most magnets, the Born charges. Where it can't take the ground state's functional, another stands in. Harmonic vibrations give the ions' part. Against measurements, r²SCAN's electronic permittivity was typically 5% off (HSE06's 2%), at worst 31% high or 66% low, and the top frequency 3%. Across 120 crystals, r²SCAN's static permittivity was typically 4% off below 20, and 21% above. Our DFT code gives the electrons' response and force constants. A repeat uses VASP. Our own scripts take slopes where runs give only forces or Berry phases, impose symmetry and sum rules, find the modes, and apply Gonze and Lee's formulas."}, "notes": ["Our DFT code calculated the response to a field and the vibrations at Γ by perturbation theory in PBE+U, for the relaxed crystal."], "values": {"electronic_permittivity": 3.86, "static_permittivity": 27.6, "refractive_index": 1.965, "birefringence": 0.011, "lowest_optical_vibration_at_Γ_in_cm⁻¹": 31, "highest_vibration_at_Γ_without_the_longitudinal_shift_in_cm⁻¹": 840, "highest_vibration_at_Γ_with_the_longitudinal_shift_in_cm⁻¹": 902}, "structure": {"cell": {"a": 5.862, "c": 21.393}, "sites": [["Ba", "3a", 0, 0, 0], ["Ba", "6c", 0, 0, 0.2052], ["V", "6c", 0, 0, 0.407], ["O", "6c", 0, 0, 0.3271], ["O", "18h", 0.1607, 0.8393, 0.566]], "relaxed_in": "PBE+U (U = 2.4 eV on V)", "starting_structure": "a measured one from the Crystallography Open Database"}, "notes_on_the_results": {"notes": ["Electronic permittivity ε∞, with the ions held: 3.85 in the plane of a and b and 3.89 along c, with a mean of 3.86. Well below the gap and above the vibrations, the mean gives a refractive index of 1.965, and the birefringence is 0.011, with the higher index for a field along c.", "Born charges in e, as means over directions: Ba1 +2.78 (principal values +2.47, +2.93 and +2.93), Ba2 +3.07 (principal values +2.83, +2.83 and +3.55), V +3.33, O1 −1.82 (principal values −3.54, −0.96 and −0.96), O2 −1.99 (principal values −3.34, −1.32 and −1.31).", "Static permittivity, with the ions free and the cell held: 35.4 in the plane of a and b and 12.0 along c, with a mean of 27.6. Of the 23.7 that the ions add to the mean, 10.6 comes from the vibration at 31 cm⁻¹ (kinetic energy 68% Ba and 30% O), 8.80 from that at 85 cm⁻¹ (50% Ba, 36% O and 14% V) and 2.28 from that at 147 cm⁻¹ (37% Ba, 34% O and 29% V). The polar vibrations' mean frequency, weighted by what each adds and taken over inverse squares, is 44 cm⁻¹.", "Optical vibrations at Γ, without the longitudinal shift, run from 31 to 840 cm⁻¹, and number 36. The lowest one's kinetic energy is 68% Ba and 30% O, and the highest one's 92% O. With the field that a long polar wave brings, the highest frequency in any direction is 902 cm⁻¹, and that vibration's kinetic energy is 73% O and 26% V."]}, "run_times": {"this_calculation": ["Our DFT code, PBE+U DFPT Γ-point phonons, permittivity and Born charges with their ground state (13 atoms, 50 k-points): 41 s on 16 vCPUs (AMD EPYC)."]}}